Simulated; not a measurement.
{"formula": "KNaGdTaO5", "space_group": "P4/nmm", "property": "lattice thermal conductivity", "of": {"temperature_K": 600}, "method": {"name": "the phonons' Boltzmann equation with three-phonon, four-phonon and isotope scattering but none by spins, and wave-like tunnelling between branches, on forces from r²SCAN", "program": "The DFT code, phono3py 4.13 and FourPhonon 1.3, with our own scripts for the force constants", "known_error": "In our tests near 300 K, some in PBEsol, crystals that were too anharmonic for this method or had imaginary modes came out at 0.3 to 4 times the measured value."}, "notes": ["The crystal is taken as perfectly ordered, and any mixing of its elements on one kind of site, as in a solid solution, would usually lower the conductivity, and greatly if their masses differ widely.", "The forces are those of the ferromagnetic state that was calculated, at 0 K. Heat that the spins carry is left out, and so is their scattering of phonons. That scattering would lower the lattice's part, above all where the spins are disordered. In our test at 300 K, MnF₂, MnO and MnTe, and NiO and Fe₂O₃ with a U, came out at 0.7 to 1.4 times their measured conductivities, but Cr₂O₃ at 3.4 times.", "An element's sites are numbered in the order in which the structure lists them.", "Wavevectors q are in the reciprocal axes of the conventional cell.", "The values leave out spin–orbit coupling.", "The remaining notes are on the crystal's structure and ground state.", "In a wide-gap oxide of Ti, V, Nb, Ta, Mo or W, the gap in r²SCAN is typically 0 to 15% below the measured edge of absorption, by our tests.", "r²SCAN can choose the wrong magnetic order, or give one to a crystal that really has none."], "caution": "Some of these results are doubtful; see the notes after them.", "structure": {"origin_choice": 2, "cell": {"a": 5.666, "c": 8.215}, "sites": [["K", "2a", 0.75, 0.25, 0], ["Na", "2c", 0.25, 0.25, 0.2413], ["Gd", "2b", 0.75, 0.25, 0.5], ["Ta", "2c", 0.25, 0.25, 0.7394], ["O", "2c", 0.25, 0.25, 0.9641], ["O", "8j", 0.018, 0.018, 0.6677]], "relaxed_in": "r²SCAN", "starting_structure": "a calculated one from the Materials Project"}, "values": {"conductivity_W_per_m_K": null}, "ground_state": {"method": "r²SCAN", "program": "dft", "energy_above_hull_meV_per_atom": 0, "magnetic_order": "ferromagnetic", "kind_of_order_is_decided_in_this_method": false}, "notes_on_the_results": {"notes": ["The conductivity isn't settled, since at 600 K the calculated widths of its phonons are on average 10.9% of their frequencies, and we trust this perturbation theory only up to 8%. The fitted force constants give no imaginary phonon.", "The solution itself came to 1.48 W/(m K), as a mean over directions. That and the figures below may be far off, and count as no values. In our tests, crystals that were too anharmonic mostly came out at 0.4 to 0.9 times their measured conductivities, but CuI at 4 times. The force constants were fitted to the forces in 66 randomly displaced supercells, with Born charges found by perturbation theory with PBEsol, on the crystal as relaxed in that.", "By direction, the solution came to 1.64 W/(m K) in the plane of a and b, and 1.16 along c.", "The heat capacity is 2.66 MJ/(m³ K). In displacements as large as classical thermal motion's, the cubic forces are 22% of the harmonic ones. The strongest bonds set that figure, which says little of a loosely held atom. Over all the modes, most of which carry little heat, the phonons' widths are on average 10.9% of their frequencies. Four-phonon collisions make 19% of the scattering of those that carry the heat.", "Half of the heat is carried by phonons below 46 cm⁻¹, and nine tenths below 380, in a spectrum that reaches 841 and whose widest gap runs from 769 to 811. Half is carried by free paths of over 11 nm, in modes that hold 0.52% of the heat capacity. Half is carried by phonons that are faster than 2.3 km/s, and half by those that live longer than 3.6 ps. These medians follow whichever modes still carry the heat, so more scattering can raise them.", "By frequency, in steps of 100 cm⁻¹ from zero, the shares of the heat are 72, 8, 5, 6, 2 and 2%, with 5% above 600. By branch, counted from the lowest at each wavevector, the first 6 carry 19, 22, 22, 2, 3 and 3%, and the other 48 together 29%.", "These are the 8 modes with the largest shares of the heat on this mesh of 405 wavevectors, each with its number of equivalent wavevectors, its frequency, speed and lifetime, and their joint share: branch 3 at q = (1/9, 0, 0), ×4, 37 cm⁻¹, 5.5 km/s, 9.4 ps, 7.4%; branch 2 at q = (1/9, 0, 0), ×4, 15 cm⁻¹, 2.3 km/s, 32 ps, 4.5%; branch 1 at q = (1/9, 0, 0), ×4, 15 cm⁻¹, 2.3 km/s, 29 ps, 4.2%; branch 3 at q = (1/9, 1/9, 0), ×4, 46 cm⁻¹, 4.7 km/s, 7.2 ps, 3.8%; branch 3 at q = (1/9, 0, 1/5), ×8, 47 cm⁻¹, 4.2 km/s, 3.7 ps, 3.5%; branch 2 at q = (1/9, 1/9, 1/5), ×8, 37 cm⁻¹, 3.0 km/s, 7.9 ps, 3.4%; branch 1 at q = (1/9, 0, 1/5), ×8, 24 cm⁻¹, 2.2 km/s, 12 ps, 3.0%; branch 2 at q = (1/9, 0, 1/5), ×8, 30 cm⁻¹, 2.6 km/s, 7.5 ps, 2.7%. The modes nearest Γ also stand for the longer waves that the mesh misses, so their shares, and those of the lowest frequencies, depend on the mesh. The four-phonon rates are sampled at random, so the lifetime and share of a mode that is scattered mostly that way can be far off.", "It would be 22% higher without four-phonon scattering, the same with one isotope of each element, and the same by relaxation times. Tunnelling between modes gives 35% of it, or 0.53 W/(m K), which is left out of the shares of the heat above. Our own correction for the longest sound waves, which phono3py's mesh samples poorly, gives 10% of the conductivity. In grains of 100 nm, whose walls scatter every phonon, it is 1.32 W/(m K), or 89% as much. That includes 0.53 W/(m K) of tunnelling, which was calculated again with the walls' scattering added to the modes' widths. Of the heat in those grains, tunnelling aside, half is carried below 53 cm⁻¹ and nine tenths below 418, and the lowest three branches carry 57%. With tunnelling, the conductivity within such a grain is 1.46 W/(m K) along a, 1.46 along b and 1.05 along c. Tunnelling isn't calculated again for the mean values without four-phonon scattering and with one isotope of each element, but is held at 0.53 W/(m K).", "By the fitted force constants, the lowest optical mode at Γ is 68 cm⁻¹, moving the atoms mostly along c, with 87% of its kinetic energy on K and 13% on Gd; and the lowest mode of the waves that double the cell, at M, is 22 cm⁻¹, moving the atoms mostly along c, with 59% of its kinetic energy on K, 20% on O (14% on O2) and 10% on Ta. Under 40 cm⁻¹ the fit can be off by tens of cm⁻¹, and can hide a weak instability. A mode can be low because its atoms are heavy, so these shares needn't show which atom is held most loosely.", "At 600 K its phonons are strongly damped. Heat then also shifts their frequencies, which is left out, and can change the value by a third or more.", "A separate calculation of its harmonic spectrum, by frozen waves, found no imaginary mode at its own wavevectors.", "The remaining notes are on the crystal's structure and ground state.", "The magnetic order is undecided, since the lowest states are too close to rank with confidence.", "The gap depends on the order: in r²SCAN and on the same k-points, another state, with opposed spins and no net moment, has a gap that is 0.31 eV wider."]}, "run_times": {"this_property": ["Drawing of randomly displaced supercells: 2 s on 4 vCPUs (AMD EPYC).", "r²SCAN single point, 70 runs (spin-polarised): from 13 s (54 atoms, 2×2×2 k-mesh) to 71 s (90 atoms, 9 k-points) on 16 vCPUs (AMD EPYC), summing to 33 min.", "PBEsol single point, 2 runs (18 atoms, spin-polarised): 13 s (36 k-points) and 21 s (150 k-points) on 4 vCPUs (AMD EPYC).", "PBEsol relaxation (18 atoms, 36 k-points, spin-polarised, 7 steps): 25 s on 4 vCPUs (AMD EPYC).", "PBEsol single point with band energies, 2 runs (18 atoms, 150 k-points, spin-polarised): 8 s (bands at 21 k-points) and 13 s (bands at 44 k-points) on 16 vCPUs (AMD EPYC).", "PBEsol DFPT permittivity and Born charges with their ground state (18 atoms, 36 k-points, further k-points of its own for the field's response, spin-polarised): 28 s on 16 vCPUs (AMD EPYC).", "phono3py and FourPhonon, phonon Boltzmann transport with three-phonon scattering and randomly sampled four-phonon processes, after a fit of force constants to given forces (18 atoms, 405 three-phonon q-points): 2.7 min on 16 vCPUs (AMD EPYC).", "Together these used 9.9 vCPU-hours."]}}